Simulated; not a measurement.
{"formula": "ScZrN", "space_group": "P-6m2", "property": "optical response and colour of a metal", "method": {"name": "r²SCAN", "program": "dft", "known_error": "In our tests on 21 metals, its reflectance near 633 nm missed the measured one by 4 percentage points in the median, but by 19 to 28 in copper, TiN and AuAl₂, and in an earlier test by 38 in VN."}, "notes": ["The spectrum is that of independent particles, without local fields or spin–orbit coupling. The free electrons' damping isn't calculated, but taken as 0.1 eV. The transitions between bands are smeared by 0.1 eV, and their lifetimes, which would smooth peaks and dips, are left out.", "A reflectance is a flat surface's at normal incidence, and the colour is that of its mirror reflection in daylight. They and ε are means over polarisations. The film is free-standing and has that mean ε, and the sunlight is AM1.5G. The sphere is far smaller than the wavelength, and a value for a range is a mean over photon energy. The dip is the lowest clear local minimum from 390 to 750 nm, and its place is only rough.", "The lowest plasmon is taken as the first energy at which ε₁ rises through zero with an ε₂ under 2, or under 5 if that zero is sharp. The strongest peak of energy loss can lie far higher. Over 8 eV ε₁ often grazes zero, so the plasmon can be many eV wide, and another zero could have counted. Its energy hasn't been tested against measurement."], "structure": {"cell": {"a": 3.188, "c": 10.854}, "sites": [["Sc", "2g", 0, 0, 0.2371], ["Zr", "1c", "1/3", "2/3", 0], ["Zr", "1d", "1/3", "2/3", 0.5], ["N", "2i", "2/3", "1/3", 0.1308]], "relaxed_in": "r²SCAN", "starting_structure": "a calculated one from the Alexandria database"}, "values": {"unscreened_plasma_energy_of_free_electrons_eV": 2.16, "least_unscreened_plasma_energy_over_polarisations_eV": 1.35, "polarisation_of_plasmon_and_onset": "across c", "lowest_plasmon_eV": 14.43, "interband_onset_eV": null, "reflectance_percent": {"450 nm": 44, "550 nm": 52, "633 nm": 50, "650 nm": 50}, "permittivity_at_633_nm": {"ε1": 2.8, "ε2": 18}, "dip_in_reflectance": {"wavelength_nm": 460, "reflectance_percent": 44}, "interband_ε2": {"0.5 eV": 52, "0.75 eV": 38, "1 eV": 34, "1.25 eV": 30, "1.5 eV": 17, "2 eV": 18, "3 eV": 11, "5 eV": 5.2}, "colour_CIELAB": {"L*": 77, "a*": 0, "b*": 6, "C*": 6}, "sunlight_absorbed_by_an_opaque_piece_percent": 47, "daylight_through_a_10_nm_film_percent": 28, "width_of_hyperbolic_range_eV": 0.0, "absorption_of_a_small_sphere_in_water_um2_per_um3": {"400 to 700 nm": 19, "700 to 1350 nm": 6.4}, "mean_interband_ε2_from_800_to_2500_nm": 34}, "ground_state": {"method": "r²SCAN", "program": "dft", "energy_above_hull_meV_per_atom": 86, "magnetic_order": "none"}, "notes_on_the_results": {"notes": ["The free electrons' plasma energy is 2.16 eV (2.5 across c and 1.4 along c). The plasmon is given for light polarised across c, where the crystal conducts best. That polarisation's ε₁ first rises through zero at 0.34 eV, but with an ε₂ of 70 that is too damped to count as a plasmon. The lowest zero that is sharp, or has little loss, is the plasmon at 14.43 eV.", "Up to 8 eV, the mean ε₂ of the transitions between bands has local peaks of 6.9 at 4.2 eV and 8.5 at 5.7 eV. For light polarised across c, the ε₂ of the transitions between bands is already over 1 at 0.3 eV, the lowest energy that is looked at, so no onset is given. A clear window, in which it stays under 1 just above the plasmon, is looked for only where the plasmon lies under 5 eV.", "At 633 nm, by axis, ε is 6.1 + 18i across c and −3.8 + 16i along c. Depending on the polarisation, it reflects 48% across c and 55% along c, a contrast of 7 points.", "Between 0.5 and 5 eV, a small sphere of it in water absorbs with its most prominent peak at 4.60 eV, where its cross-section for each volume is 56 μm² per μm³ and ε is 0.79 + 4.4i for the polarisation that absorbs most. The sphere's plasmon needs ε₁ near −3.5 and a small ε₂.", "From 5.74 eV to 6.47 eV, ε₁ is negative for one polarisation and positive for another, and that is the widest of several such stretches. But to count as hyperbolic it has to be larger in size than ε₂ in both, and no such range is 0.05 eV wide. Within that stretch it comes nearest at 5.92 eV, where ε is −1.8 + 7.2i across c and 2.6 + 6.6i along c."]}, "run_times": {"this_property": ["r²SCAN single point with independent-particle optics (6 atoms, 784 k-points, 50 empty bands): 16 min on 4 vCPUs (AMD EPYC)."]}}